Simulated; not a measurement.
{"property": "core-level binding energies and their shifts (XPS)", "surface": "bare Mo(110)", "species": "SiH2Cl2 (dichlorosilane), after a reaction on the surface. It is split into SiH2 (bonded to the surface's Mo) and 2 × Cl (bonded to the surface's Mo). Within the adsorbate 2 Si–Cl bonds opened.", "structure_from": "r²SCAN+rVV10 in our DFT code relaxed it, after a search with a learned potential. That search was for the whole adsorbate and met this product on the way, so other products may lie lower, and the barrier to it wasn't calculated. In that functional it lies at -4.74 eV from the clean slab and the free adsorbate.", "series": ["Core levels of the products of the adsorption of the chlorosilanes on bare Mo(110), changing the number of Cl", "Core levels of the products of the adsorption of the disubstituted silanes, SiH2X2, on bare Mo(110), changing the group X", "Core levels of the products of the adsorption of SiH2Cl2 on the close-packed faces of bare metals, changing the metal", "Core levels of the products of the adsorption of SiH2Cl2 on the metals, nitrides and oxides that meet in selective deposition, changing the surface"], "slab": "The slab was cut from the bulk crystal, with 4 atomic layers. The lowest 2 are held at the bulk's places. Here its cell has 64 Mo, Si, 2 H and 2 Cl in all, on 1.12 nm², which makes 0.89 of the added species per nm².", "definition": "A binding energy is the energy that takes one electron out of that atom's core shell, with the other electrons relaxed and the nuclei held, as in the main line of an X-ray photoelectron spectrum (XPS). It counts from the Fermi level. For a shift from a gas, the clean face's work function is added. A shift is this line less the other, so that a positive one is a higher binding energy. Its initial-state part is the change in the depth of the shell's Kohn–Sham level without a hole, and its final-state part is the rest, which is negative where the hole is better screened. Satellites, multiplets and vibrations are left out.", "method": "Plane-wave PAW DFT in VASP 6.6.1, in r²SCAN, RPBE and PBEsol, all on that one structure, with a cutoff of 450 eV, real-space projectors, Gaussian smearing of 0.15 eV, a Γ-centred 3×3 mesh, and the Coulomb kernel cut off across the vacuum. The PAW files are Mo_sv, Si_GW, H and Cl_GW. Each energy is the difference of two self-consistent total energies, with and without the hole (ΔSCF). The hole is spherical and has no spin, and the rest of the core is frozen. The runs have no spin. The electron goes to the Fermi level. Our own classical correction, for a charge and its mirror image with the calculated dipole, takes out the repulsion of the hole's periodic images. Charges are Bader's, from critic2, and count the hole's own. They're only a rough guide to a shift, since a hole makes its atom's basin swell, and the border between two atoms of one element moves easily. So a species' gain of Bader electrons overstates what the hole draws from the slab, most of all where its atom is bonded to the surface. A bond here is a distance within about 0.4 Å of the sum of two covalent radii. For H that is 0.3 Å, but one of the species' that bridges to the surface stays bonded until it's about a fifth further off than in the free molecule.", "scale": "The calculation gives only differences, so each functional is made to match one measured line of each element, which no shift depends on: Si 2p3/2 at 107.1 eV in SiH4 gas (our estimate from the 107.3 eV that Ozaki et al., 2016 give for Si 2p, which we take for the doublet's centre); Cl 2p3/2 at 207.39 eV in HCl gas (as given by Beach, 1985); Mo 3d5/2 at 227.9 eV from the Fermi level in molybdenum (as given by the X-Ray Data Booklet).", "known_errors": "Our lab check was on faces of metals, clean and with atoms or small molecules. r²SCAN missed 19 measured shifts of the substrate's own top atoms by 0.07 eV on average, or 20% of their mean size (RPBE by 0.06 eV and PBEsol by 0.06 eV), and by 0.1 at most, and had the right sign in 15 of the 15 of 0.2 eV or more. It missed 34 binding energies by 0.20 eV on average, or 0.05% (RPBE by 0.26 eV and PBEsol by 0.27 eV), and by 0.7 at most. In a change of those from one species or surface to another it missed by 0.29 eV, or 23% of the changes' mean size. That met our own marks. It had no case like this one, with such a species on this sort of substrate, so these values' errors may be larger. On the molecules by which we chose the PAW files, r²SCAN's shifts differed on average from those of all-electron PySCF, whose whole core relaxes, by 0.18 eV for Si (7%; 6 molecules; 0.11 eV in the final-state part alone), 0.09 eV for Cl (3%; 7 molecules; 0.03 eV in the final-state part alone) and 0.17 eV for Mo (3%; 4 molecules; 0.04 eV in the final-state part alone). In tests on Al, Cu or Ru, a line moved by 0.02 eV on average and 0.07 at most with the holes twice as far apart, at the same coverage (6 holes, in PBEsol); by 0.01 eV on average and 0.02 at most with a finer k-mesh (6 holes, in PBEsol); by 0.04 eV on average and 0.14 at most with a cutoff of 600 eV and exact projectors (6 holes, in r²SCAN). At the top of a tall species the holes' distance moved one by 0.11 eV. No thicker slab of a metal was tested. No shift of a surface species from a free molecule was checked against measurements, and such a one also has the error of the face's vacuum level. The lines are for this coverage, and include the field of the species in the other cells. In three PBEsol tests outside metals, a quarter of the coverage moved a line by 0.14 to 0.37 eV, or 14 to 27% of the species' change to the vacuum level. A line also depends on its structure: bonds 0.02 Å shorter moved one molecule's Hf 4f by 0.22 eV.", "substrate": {"about": "Its own lines are of a hole in a supercell of 64 atoms of the bulk crystal, at the slab's calculated lattice. The scales' crystals have lattices of their own, so even a pure metal's line can differ a little from the one that sets its scale.", "binding_energy_eV": {"Mo 3d5/2": {"r²SCAN": 227.9, "RPBE": 227.9, "PBEsol": 227.9}}, "clean_face's_work_function_eV": {"r²SCAN": 4.63, "RPBE": 4.45, "PBEsol": 4.74}, "work_function_with_the_species_in_r²SCAN_eV": 4.52}, "lines": [{"line": "Si 2p3/2", "atom": "Si1", "which_is": "Si in SiH2, bonded to 2 H, and to 3 Mo of the surface", "atoms_like_it_with_itself": 1, "bond_lengths_ang": {"H": [1.49, 1.74], "surface Mo": [2.47, 2.52, 2.53]}, "height_over_the_clean_face's_outermost_heavy_atom_ang": 1.8, "binding_energy_eV": {"r²SCAN": 98.99, "RPBE": 99.08, "PBEsol": 99.17}, "shifts": [{"from": "free SiH2Cl2's Si bonded to 2 H and 2 Cl", "eV": {"r²SCAN": -5.22, "RPBE": -5.16, "PBEsol": -4.83}, "initial-state_part_in_r²SCAN_eV": -1.56, "final-state_part_in_r²SCAN_eV": -3.66}], "in_r²SCAN": {"bader_charge_without_and_with_the_hole_e": [0.75, -0.09], "species'_gain_of_bader_electrons_with_the_hole": 1.27, "correction_for_the_hole's_images_already_included_eV": 0.0}}, {"line": "Cl 2p3/2", "atom": "Cl2", "which_is": "Cl, bonded to 3 Mo of the surface", "atoms_like_it_with_itself": 2, "bond_lengths_ang": {"surface Mo": [2.48, 2.54, 2.58]}, "height_over_the_clean_face's_outermost_heavy_atom_ang": 1.9, "binding_energy_eV": {"r²SCAN": 199.34, "RPBE": 199.38, "PBEsol": 199.42}, "shifts": [{"from": "free SiH2Cl2's Cl bonded to Si", "eV": {"r²SCAN": -2.49, "RPBE": -2.56, "PBEsol": -2.3}, "initial-state_part_in_r²SCAN_eV": 0.95, "final-state_part_in_r²SCAN_eV": -3.44}], "in_r²SCAN": {"bader_charge_without_and_with_the_hole_e": [-0.63, -0.12], "species'_gain_of_bader_electrons_with_the_hole": 0.56, "correction_for_the_hole's_images_already_included_eV": 0.0}}, {"line": "Mo 3d5/2", "atom": "Mo3", "which_is": "surface Mo bonded to 10 Mo, and to Si and Cl of the species", "atoms_like_it_with_itself": 1, "bond_lengths_ang": {"Mo": "2.68 to 3.27", "species Si": [2.52], "species Cl": [2.58]}, "height_over_the_clean_face's_outermost_heavy_atom_ang": 0.1, "binding_energy_eV": {"r²SCAN": 227.69, "RPBE": 227.68, "PBEsol": 227.68}, "shifts": [{"from": "the substrate's own line", "eV": {"r²SCAN": -0.21, "RPBE": -0.21, "PBEsol": -0.21}, "initial-state_part_in_r²SCAN_eV": -0.09, "final-state_part_in_r²SCAN_eV": -0.12}], "in_r²SCAN": {"bader_charge_without_and_with_the_hole_e": [0.16, -0.31], "correction_for_the_hole's_images_already_included_eV": 0.0}}, {"line": "Mo 3d5/2", "atom": "Mo4", "which_is": "surface Mo bonded to H and 10 Mo, and to Si of the species", "atoms_like_it_with_itself": 1, "bond_lengths_ang": {"H": [1.83], "Mo": "2.67 to 3.19", "species Si": [2.53]}, "height_over_the_clean_face's_outermost_heavy_atom_ang": 0.1, "binding_energy_eV": {"r²SCAN": 227.68, "RPBE": 227.67, "PBEsol": 227.66}, "shifts": [{"from": "the substrate's own line", "eV": {"r²SCAN": -0.21, "RPBE": -0.22, "PBEsol": -0.24}, "initial-state_part_in_r²SCAN_eV": -0.15, "final-state_part_in_r²SCAN_eV": -0.06}], "in_r²SCAN": {"bader_charge_without_and_with_the_hole_e": [0.22, -0.27], "correction_for_the_hole's_images_already_included_eV": 0.0}}, {"line": "Mo 3d5/2", "atom": "Mo5", "which_is": "surface Mo bonded to 10 Mo, and to Cl of the species", "atoms_like_it_with_itself": 5, "bond_lengths_ang": {"Mo": "2.66 to 3.15", "species Cl": [2.54]}, "height_over_the_clean_face's_outermost_heavy_atom_ang": 0.0, "binding_energy_eV": {"r²SCAN": 227.76, "RPBE": 227.74, "PBEsol": 227.74}, "shifts": [{"from": "the substrate's own line", "eV": {"r²SCAN": -0.14, "RPBE": -0.16, "PBEsol": -0.15}, "initial-state_part_in_r²SCAN_eV": 0.0, "final-state_part_in_r²SCAN_eV": -0.14}], "in_r²SCAN": {"bader_charge_without_and_with_the_hole_e": [0.13, -0.3], "range_of_the_like_atoms'_initial-state_shifts_from_this_one_eV": [-0.07, 0.03], "correction_for_the_hole's_images_already_included_eV": 0.0}}, {"line": "Mo 3d5/2", "atom": "Mo6", "which_is": "surface Mo bonded to 10 Mo, and to Si of the species", "atoms_like_it_with_itself": 1, "bond_lengths_ang": {"Mo": "2.61 to 3.27", "species Si": [2.47]}, "height_over_the_clean_face's_outermost_heavy_atom_ang": 0.0, "binding_energy_eV": {"r²SCAN": 227.56, "RPBE": 227.56, "PBEsol": 227.55}, "shifts": [{"from": "the substrate's own line", "eV": {"r²SCAN": -0.33, "RPBE": -0.33, "PBEsol": -0.34}, "initial-state_part_in_r²SCAN_eV": -0.28, "final-state_part_in_r²SCAN_eV": -0.05}], "in_r²SCAN": {"bader_charge_without_and_with_the_hole_e": [-0.01, -0.49], "correction_for_the_hole's_images_already_included_eV": 0.0}}], "agreement_of_the_functionals": {"shifts_whose_sign_they_agree_on": 6, "shifts_whose_sign_they_disagree_on": 0, "their_mean_span": "0.12 eV, or 8% of the shifts' mean size"}, "clean_face's_top_atoms'_binding_energies_in_r²SCAN_eV": ["Mo bonded to 10 Mo, 0.0 Å deep: 227.71", "Mo bonded to 14 Mo, 2.1 Å deep: 228.03"], "structure": {"about": "In Å, with z along the outward normal. The atoms with lines are numbered, and the rest of the species and the slab's nearest atoms follow.", "cell_ang": [[10.891, 0.0, 0.0], [-3.63, 10.268, 0.0], [0.0, 0.0, 20.0]], "atoms": ["Si1 0.00 0.00 0.00", "Cl2 2.91 2.04 0.10", "Mo3 1.39 1.13 -1.78", "Mo4 -1.44 1.10 -1.77", "Mo5 3.13 3.67 -1.83", "Mo6 -0.48 -1.55 -1.86", "H 0.21 0.00 1.47", "H -1.39 1.03 0.06", "Cl -0.85 4.58 0.10", "Mo 4.16 1.03 -1.80", "Mo 0.45 3.64 -1.83", "Mo -2.30 3.66 -1.79", "Mo -0.49 6.26 -1.81", "Mo 0.38 -4.02 -1.82", "Mo -1.38 -2.81 -4.02", "Mo 2.28 2.37 -4.00", "Mo 2.28 6.19 -1.85", "Mo -4.11 1.08 -1.83", "Mo 0.43 -0.20 -3.99", "Mo 4.07 4.93 -4.00", "Mo -0.45 2.36 -3.97", "Mo -2.28 -0.23 -3.98", "Mo -3.20 -1.48 -1.85", "Mo 2.25 -1.52 -1.80", "Mo 5.93 3.64 -1.86", "Mo 1.36 -2.78 -3.97", "Mo 1.35 4.94 -3.96", "Mo -2.28 -4.06 -1.86", "Mo -3.19 2.34 -4.00", "Mo 3.15 -0.20 -3.95", "Mo 4.98 2.36 -3.97"]}, "run_times": ["the ground state of a slab in VASP, in PBEsol and then RPBE and then r²SCAN (69 atoms): 2,128 s on 16 vCPUs (Intel Xeon).", "a core hole of a slab in VASP, in PBEsol and then RPBE and then r²SCAN, 6 runs (69 atoms): 2,879 to 3,841 s each on 16 vCPUs (AMD EPYC)."]}